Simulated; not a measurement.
{"formula": "Sr2Mg5Zn4", "space_group": "C2/m", "property": "electric field gradients and quadrupole couplings", "method": {"name": "r²SCAN", "program": "dft", "known_error": "In our tests on 74 crystals, 83 quadrupole couplings of various elements lay typically 10% from the measured ones, and within 25% four times in five, though small ones can be far off."}, "notes": ["The gradients are for atoms at rest. Vzz is the tensor's principal value of largest size. A coupling is the size of eQVzz/h, for the isotope's tabulated quadrupole moment Q (Stone, IAEA, INDC(NDS)-0833, 2021). A site's number counts its element's sites in the structure's order."], "caution": "Some of these results are doubtful; see the notes after them.", "values": {"sites": {"Sr": {"Vzz_1e21_V_per_m2": 3.16, "asymmetry": 0.41, "isotope": "87Sr", "quadrupole_coupling_size_MHz": 23.3, "highest_NQR_line_MHz": 3.83}, "Mg1": {"Vzz_1e21_V_per_m2": -1.41, "asymmetry": 0.53, "isotope": "25Mg", "quadrupole_coupling_size_MHz": 6.8, "highest_NQR_line_MHz": 1.94}, "Mg2": {"Vzz_1e21_V_per_m2": -1.31, "asymmetry": 0.51, "isotope": "25Mg", "quadrupole_coupling_size_MHz": 6.32, "highest_NQR_line_MHz": 1.81}, "Zn1": {"Vzz_1e21_V_per_m2": -4.78, "asymmetry": 0.27, "Vzz_axis": "at 21° to its shortest bond (to Zn)", "isotope": "67Zn", "quadrupole_coupling_size_MHz": 14.1, "highest_NQR_line_MHz": 4.18}, "Zn2": {"Vzz_1e21_V_per_m2": -5.07, "asymmetry": 0.77, "Vzz_axis": "towards a neighbouring Zn", "isotope": "67Zn", "quadrupole_coupling_size_MHz": 15.0, "highest_NQR_line_MHz": 4.11}}}, "structure": {"cell": {"a": 13.542, "b": 6.194, "c": 8.6, "beta": 130.29}, "sites": [["Sr", "4i", 0.2857, 0, 0.7293], ["Mg", "2a", 0, 0, 0], ["Mg", "8j", 0.0414, 0.2526, 0.7242], ["Zn", "4i", 0.2243, 0, 0.0497], ["Zn", "4i", 0.3449, 0, 0.4143]], "relaxed_in": "r²SCAN", "starting_structure": "a calculated one from the Alexandria database"}, "ground_state": {"method": "r²SCAN", "program": "dft", "energy_above_hull_meV_per_atom": 65, "magnetic_order": "none"}, "notes_on_the_results": {"notes": ["At Sr, Mg1 and Mg2, a coarser mesh of k-points may change the gradient by up to a quarter, or by 0.04 × 10²¹ V/m² where it is small."]}, "run_times": {"this_property": ["r²SCAN single point with electric field gradients, 2 runs (11 atoms): 11 s (320 k-points) and 25 s (720 k-points) on 16 vCPUs."]}}